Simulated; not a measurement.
{"formula": "LaRh3C", "space_group": "Pm-3m", "property": "Bader charges", "method": {"name": "r²SCAN, with Bader's analysis of the density", "program": "our DFT code", "known_error": "In our tests on over 100 crystals, our DFT code's and VASP's mean charges of an element differed by 0.01 e in the median, and by about 0.3 e at most, in perchlorates, where our DFT code's match a calculation with all the electrons."}, "notes": ["A Bader charge is not an oxidation state: in a salt it's usually smaller, and in an alloy it also counts how the atoms share the space.", "Our own script averages the atoms' charges, and gives any maximum of the density on a bond between two like atoms of a non-metal or metalloid to those atoms.", "Electrons between the atoms, as in an electride, count as an atom's unless the density has a maximum there."], "structure": {"cell": {"a": 4.233}, "sites": [["La", "1a", 0, 0, 0], ["Rh", "3c", 0, 0.5, 0.5], ["C", "1b", 0.5, 0.5, 0.5]], "relaxed_in": "r²SCAN", "starting_structure": "a calculated one from the Materials Project"}, "values": {"mean_charges_e": {"La": 1.47, "Rh": -0.22, "C": -0.82}, "mean_basin_volumes_Å3": {"La": 17.9, "Rh": 16.6, "C": 8.3}}, "ground_state": {"method": "r²SCAN", "program": "our DFT code", "energy_above_hull_meV_per_atom": 32, "magnetic_order": "none"}, "run_times": {"this_property": ["Our DFT code, r²SCAN single point with Bader charges (5 atoms, 1,372 k-points): 8 s on 4 vCPUs (AMD EPYC)."]}}